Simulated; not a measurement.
{"formula": "C7H14ClN10O6Pr", "space_group": "P-1", "property": "electric field gradients and quadrupole couplings", "method": {"name": "r²SCAN+rVV10", "program": "our DFT code", "known_error": "In our tests on 74 crystals, 83 quadrupole couplings of various elements lay typically 10% from the measured ones, and within 25% four times in five, though small ones can be far off."}, "notes": ["The gradients are for atoms at rest. Vzz is the tensor's principal value of largest size. A coupling is the size of eQVzz/h, for the isotope's tabulated quadrupole moment Q (Stone, IAEA, INDC(NDS)-0833, 2021). A site's number counts its element's sites in the structure's order.", "Our tests had no ²H, and no ¹⁴N in a molecule. Where water or a CH₃, NH₃ or NH₄ group turns, a measured coupling is an average, and can be far smaller.", "Any hyperfine field from the 4f moments of Pr is left out.", "The remaining notes are on the crystal's structure and ground state.", "Pr is calculated as trivalent, with its 4f electrons held in the core, so their moment and levels are left out. Its PAW file is pslibrary's, regenerated with an added f projector that was set by agreement with VASP.", "Pr's filled 4f level can really lie above the anions' bands, and narrow the gap greatly.", "The gap in r²SCAN+rVV10 is usually too narrow, unless a real 4f level lies inside it."], "caution": "Some of these results are doubtful; see the notes after them.", "values": {"sites": {"Pr": {"Vzz_1e21_V_per_m2": null}, "C1": {"Vzz_1e21_V_per_m2": 3.76, "asymmetry": 0.27}, "C2": {"Vzz_1e21_V_per_m2": 3.92, "asymmetry": 0.3}, "C3": {"Vzz_1e21_V_per_m2": 3.81, "asymmetry": 0.33}, "C4": {"Vzz_1e21_V_per_m2": 3.64, "asymmetry": 0.3}, "C5": {"Vzz_1e21_V_per_m2": 4.65, "asymmetry": 0.1}, "C6": {"Vzz_1e21_V_per_m2": -1.58, "asymmetry": 0.62}, "C7": {"Vzz_1e21_V_per_m2": -1.71, "asymmetry": 0.64}, "O1": {"Vzz_1e21_V_per_m2": -13.5, "asymmetry": 0.58, "isotope": "17O", "quadrupole_coupling_size_MHz": 8.35, "highest_NQR_line_MHz": 2.37}, "O2": {"Vzz_1e21_V_per_m2": -11.9, "asymmetry": 0.49, "isotope": "17O", "quadrupole_coupling_size_MHz": 7.35, "highest_NQR_line_MHz": 2.11}, "O3": {"Vzz_1e21_V_per_m2": -11.0, "asymmetry": 0.88, "isotope": "17O", "quadrupole_coupling_size_MHz": 6.83, "highest_NQR_line_MHz": 1.84}, "O4": {"Vzz_1e21_V_per_m2": -12.4, "asymmetry": 0.63, "isotope": "17O", "quadrupole_coupling_size_MHz": 7.66, "highest_NQR_line_MHz": 2.16}, "O5": {"Vzz_1e21_V_per_m2": 14.2, "asymmetry": 0.99, "isotope": "17O", "quadrupole_coupling_size_MHz": 8.76, "highest_NQR_line_MHz": 2.32}, "O6": {"Vzz_1e21_V_per_m2": -13.2, "asymmetry": 0.8, "isotope": "17O", "quadrupole_coupling_size_MHz": 8.16, "highest_NQR_line_MHz": 2.23}, "N1": {"Vzz_1e21_V_per_m2": -8.37, "asymmetry": 0.87, "isotope": "14N", "quadrupole_coupling_size_MHz": 4.14, "highest_NQR_line_MHz": 4.0}, "N2": {"Vzz_1e21_V_per_m2": -8.61, "asymmetry": 0.83, "isotope": "14N", "quadrupole_coupling_size_MHz": 4.25, "highest_NQR_line_MHz": 4.07}, "N3": {"Vzz_1e21_V_per_m2": -8.24, "asymmetry": 0.58, "isotope": "14N", "quadrupole_coupling_size_MHz": 4.07, "highest_NQR_line_MHz": 3.65}, "N4": {"Vzz_1e21_V_per_m2": -7.3, "asymmetry": 0.42, "isotope": "14N", "quadrupole_coupling_size_MHz": 3.61, "highest_NQR_line_MHz": 3.08}, "N5": {"Vzz_1e21_V_per_m2": -8.2, "asymmetry": 0.56, "isotope": "14N", "quadrupole_coupling_size_MHz": 4.05, "highest_NQR_line_MHz": 3.61}, "N6": {"Vzz_1e21_V_per_m2": -7.76, "asymmetry": 0.35, "isotope": "14N", "quadrupole_coupling_size_MHz": 3.83, "highest_NQR_line_MHz": 3.21}, "N7": {"Vzz_1e21_V_per_m2": 7.32, "asymmetry": 0.87, "isotope": "14N", "quadrupole_coupling_size_MHz": 3.62, "highest_NQR_line_MHz": 3.5}, "N8": {"Vzz_1e21_V_per_m2": 7.48, "asymmetry": 0.88, "isotope": "14N", "quadrupole_coupling_size_MHz": 3.7, "highest_NQR_line_MHz": 3.58}, "N9": {"Vzz_1e21_V_per_m2": -8.63, "asymmetry": 0.41, "isotope": "14N", "quadrupole_coupling_size_MHz": 4.26, "highest_NQR_line_MHz": 3.63}, "N10": {"Vzz_1e21_V_per_m2": -7.9, "asymmetry": 0.52, "isotope": "14N", "quadrupole_coupling_size_MHz": 3.9, "highest_NQR_line_MHz": 3.44}, "H1": {"Vzz_1e21_V_per_m2": 2.71, "asymmetry": 0.09, "isotope": "2H", "quadrupole_coupling_size_MHz": 0.187, "highest_NQR_line_MHz": 0.145}, "H2": {"Vzz_1e21_V_per_m2": 2.41, "asymmetry": 0.2, "isotope": "2H", "quadrupole_coupling_size_MHz": 0.167, "highest_NQR_line_MHz": 0.133}, "H3": {"Vzz_1e21_V_per_m2": 2.71, "asymmetry": 0.08, "isotope": "2H", "quadrupole_coupling_size_MHz": 0.188, "highest_NQR_line_MHz": 0.144}, "H4": {"Vzz_1e21_V_per_m2": 3.24, "asymmetry": 0.13, "isotope": "2H", "quadrupole_coupling_size_MHz": 0.224, "highest_NQR_line_MHz": 0.175}, "H5": {"Vzz_1e21_V_per_m2": 2.62, "asymmetry": 0.08, "isotope": "2H", "quadrupole_coupling_size_MHz": 0.181, "highest_NQR_line_MHz": 0.14}, "H6": {"Vzz_1e21_V_per_m2": 2.69, "asymmetry": 0.06, "isotope": "2H", "quadrupole_coupling_size_MHz": 0.186, "highest_NQR_line_MHz": 0.142}, "H7": {"Vzz_1e21_V_per_m2": 2.6, "asymmetry": 0.09, "isotope": "2H", "quadrupole_coupling_size_MHz": 0.18, "highest_NQR_line_MHz": 0.139}, "H8": {"Vzz_1e21_V_per_m2": 2.74, "asymmetry": 0.09, "isotope": "2H", "quadrupole_coupling_size_MHz": 0.19, "highest_NQR_line_MHz": 0.146}, "H9": {"Vzz_1e21_V_per_m2": 3.66, "asymmetry": 0.09, "isotope": "2H", "quadrupole_coupling_size_MHz": 0.253, "highest_NQR_line_MHz": 0.196}, "H10": {"Vzz_1e21_V_per_m2": 2.7, "asymmetry": 0.1, "isotope": "2H", "quadrupole_coupling_size_MHz": 0.187, "highest_NQR_line_MHz": 0.144}, "H11": {"Vzz_1e21_V_per_m2": 3.43, "asymmetry": 0.18, "isotope": "2H", "quadrupole_coupling_size_MHz": 0.237, "highest_NQR_line_MHz": 0.188}, "H12": {"Vzz_1e21_V_per_m2": 2.74, "asymmetry": 0.21, "isotope": "2H", "quadrupole_coupling_size_MHz": 0.189, "highest_NQR_line_MHz": 0.152}, "H13": {"Vzz_1e21_V_per_m2": 3.29, "asymmetry": 0.18, "isotope": "2H", "quadrupole_coupling_size_MHz": 0.227, "highest_NQR_line_MHz": 0.181}, "H14": {"Vzz_1e21_V_per_m2": 3.08, "asymmetry": 0.18, "isotope": "2H", "quadrupole_coupling_size_MHz": 0.213, "highest_NQR_line_MHz": 0.169}, "Cl": {"Vzz_1e21_V_per_m2": -3.57, "asymmetry": 0.97, "isotope": "35Cl", "quadrupole_coupling_size_MHz": 7.06, "highest_NQR_line_MHz": 4.05}}}, "structure": {"cell": {"a": 8.941, "b": 9.946, "c": 9.567, "alpha": 66.59, "beta": 72.77, "gamma": 86.95}, "sites": [["Pr", "2i", 0.1038, 0.0637, 0.1656], ["C", "2i", 0.0759, 0.7952, 0.5419], ["C", "2i", 0.1224, 0.7707, 0.0226], ["C", "2i", 0.1585, 0.6675, 0.6345], ["C", "2i", 0.2385, 0.6734, 0.0971], ["C", "2i", 0.3005, 0.0302, 0.5853], ["C", "2i", 0.3234, 0.5626, 0.4419], ["C", "2i", 0.3731, 0.5526, 0.909], ["O", "2i", -0.0202, 0.8543, 0.6209], ["O", "2i", 0.0855, 0.7503, 0.9157], ["O", "2i", 0.0684, 0.8688, 0.0722], ["O", "2i", 0.115, 0.8342, 0.3932], ["O", "2i", 0.1692, 0.069, 0.6883], ["O", "2i", 0.2838, 0.1278, 0.8915], ["N", "2i", 0.1136, 0.4318, 0.6276], ["N", "2i", 0.1922, 0.4224, 0.1309], ["N", "2i", 0.1842, 0.3595, 0.5452], ["N", "2i", 0.1998, 0.561, 0.5649], ["N", "2i", 0.241, 0.3452, 0.0484], ["N", "2i", 0.2752, 0.5539, 0.0466], ["N", "2i", 0.3139, 0.435, 0.4289], ["N", "2i", 0.3539, 0.42, 0.9098], ["N", "2i", 0.4376, 0.6711, 0.355], ["N", "2i", 0.468, 0.6663, 0.7909], ["H", "2i", 0.0845, 0.6108, 0.7564], ["H", "2i", 0.1567, 0.1761, 0.6289], ["H", "2i", 0.1856, 0.6272, 0.226], ["H", "2i", 0.2381, 0.1039, 0.8216], ["H", "2i", 0.2663, 0.7121, 0.6374], ["H", "2i", 0.2717, 0.0331, 0.4812], ["H", "2i", 0.3462, 0.7397, 0.0673], ["H", "2i", 0.3284, 0.9204, 0.6539], ["H", "2i", 0.3809, 0.0776, 0.8886], ["H", "2i", 0.4021, 0.107, 0.547], ["H", "2i", 0.407, 0.7755, 0.334], ["H", "2i", 0.447, 0.3607, 0.2913], ["H", "2i", 0.4978, 0.7501, 0.8153], ["H", "2i", 0.4798, 0.3422, 0.7377], ["Cl", "2i", 0.4219, 0.0409, 0.1806]], "relaxed_in": "r²SCAN+rVV10", "starting_structure": "a measured one from the Crystallography Open Database"}, "ground_state": {"method": "r²SCAN+rVV10", "program": "our DFT code", "energy_above_hull_meV_per_atom": 208, "magnetic_order_without_4f_moments": "none"}, "notes_on_the_results": {"notes": ["In 10²¹ V/m², Vzz comes out as +9.81 (asymmetry 0.73) at Pr. That isn't given as a value, since the 4f electrons are frozen as a round shell, which leaves out their own gradient.", "By Löwdin's projections, Cl's p orbital along the axis of Vzz holds 1.92 electrons, and the two across it 1.84 each on average. These counts move charge from anions to cations, so they compare only between sites with like neighbours, and to about 0.03 electron. In our tests an imbalance of under 0.2 electron followed the gradient poorly.", "Where the asymmetry is near 1, Vzz's sign and axis say little.", "The remaining notes are on the crystal's structure and ground state.", "The crystal's relaxation moved far from the starting structure.", "Its volume ends 7% smaller and its cell's c ends 6% shorter than in the measured structure from which it began. The calculation leaves out thermal and zero-point expansion."]}, "run_times": {"this_property": ["Our DFT code, r²SCAN+rVV10 single point with electric field gradients (78 atoms, 60 k-points): 57 s on 16 vCPUs (AMD EPYC).", "Our DFT code, r²SCAN+rVV10 single point (78 atoms, 60 k-points): 77 s on 16 vCPUs (AMD EPYC).", "Together these used 36 vCPU-minutes."]}}